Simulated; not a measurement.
{"material": "amorphous SiO₂/largely crystalline HfO₂ with an oxide layer of 50% La and 50% Tm", "family": "dipole layers between amorphous silica and largely crystalline hafnia", "design": {"dopant": "La", "codopant": "Tm", "share": 50}, "added_cations_1e14_per_cm2": {"La": 3.63, "Tm": 3.63}, "method": "Learned potentials made this structure. NEP89 quenched the two films, and PET-MAD relaxed them, and then, with every mass set to 25 u, melted the middle of the stack at 5000 K, held it at 3200 K for 4.5 ps, cooled it to 1400 K in 9 ps and then to 100 K, and relaxed it. r²SCAN in our DFT code at 500 eV (PAW, Γ point, dipole correction) then relaxed it for up to 12 steps, towards 0.12 eV/Å. Atoms tagged 0 stayed where the potentials put them, and those tagged 2 moved as one body. The undoped stacks' and crystalline oxides' values were calculated beforehand in our DFT code, with the same PAW files. A threshold shift is the vacuum step of a blank, which is the same stack with a layer of HfO₂, less this stack's. The learned potential is poor for open 4f shells, so it melted Lu in place of Tm, and only the DFT relaxation tells the two apart. There Tm is trivalent, with its 4f electrons held in the core, so their levels are left out of the gap.", "check_against_measurements": "This method missed its check: for six elements, differences between mean shifts were 0.32 V off, where 0.25 was allowed and predicting no change gives 0.44. That supports a large change's direction, and not its size. The other quantities are unchecked. No measured shift was compared for Tm.", "limits": "There is no silicon channel, gate metal or fixed charge, and the layer was put at the interface by hand. The potentials have no explicit long-range electrostatics. PET-MAD's energies favour large dipoles more than r²SCAN's do, so it probably exaggerates differences between layers. The slab's free faces can set its gap. The melt's height is fixed by an assumed volume for each oxide, which the added thickness mostly repeats.", "note": "This is one small glass. Its step scatters from glass to glass by 0.6 to 1.2 V, depending on the layer, so only the mean of many is a prediction. A state's shares are as our DFT code divides it among the atoms, and another division would give other shares.", "caution": "Some of these results are doubtful; see the notes after them.", "zero_of_the_shifts": "The blank only adds HfO₂ to HfO₂, which should shift nothing, yet its vacuum step lies 0.26 ± 0.05 V from that of the stack with no layer, for an unknown cause. So the zero of these shifts is unsure by about that much, and those from the blank were mostly more negative than the measured ones.", "threshold_shift_of_all_cells_V": {"mean": -0.441, "standard_error": 0.075, "cells": 128, "mean_from_the_stack_with_no_layer": -0.177}, "r2SCAN": {"vacuum_step_hafnia_less_silica_eV": -1.296, "slab_gap_eV": 4.184, "highest_filled_state_shares": {"O": 0.93, "Si": 0.01, "Hf": 0.01, "La": 0.03, "Tm": 0.02}, "lowest_empty_state_shares": {"O": 0.43, "Si": 0.0, "Hf": 0.54, "La": 0.03, "Tm": 0.0}, "threshold_shift_V": -0.561, "largest_force_left_eV_per_angstrom": 0.073, "dopants": {"La": {"effective_coordination_number": 5.68, "oxygen_bond_angstrom": 2.449, "share_of_its_oxygens_on_Si": 0.29, "share_of_its_oxygens_on_Hf": 0.81}, "Tm": {"effective_coordination_number": 4.71, "oxygen_bond_angstrom": 2.174, "share_of_its_oxygens_on_Si": 0.55, "share_of_its_oxygens_on_Hf": 0.5}}, "Si_O_Si_bridges": 42, "oxygens_on_one_Si": 12, "O_O_bonds": 0}, "structure_from_the_learned_potentials": {"cell_angstrom": [10.5, 10.5, 29.0], "elements": "O O Si O Si O O O O O Si Si O O O O O O O Si O O Si O O O O O Si O O O O Si O Si O Si O O Si O O O Si O O O Si O Si Si Si Si Si O O O O O O O O O Si Si Si Si O Si O Si Hf O O O Hf Hf O O O O O O Hf Hf O O O O O O O O O O O O O O O Hf Hf O O Hf Hf O O Hf Hf O O O Hf O O Hf Hf Hf O Hf O O O O O Hf O O Hf Hf O Hf O O O O Hf Hf O O Hf Hf O La Tm O O O O La O Tm Tm O La O O O O O Tm La", "tags": "00010011011110000011101100110101000001010110010010111111110011111000000011221221212122212111122122222211211112222122112211212112221121111212111211111111111111111111", "positions_angstrom": [[3.497, 2.172, 6.123], [4.709, 10.22, 8.45], [0.591, 2.062, 8.485], [7.43, 2.554, 9.18], [2.102, 1.363, 6.133], [1.678, 7.81, 5.025], [0.804, 2.109, 10.059], [4.183, 4.081, 12.622], [9.574, 1.588, 8.141], [8.625, 0.468, 10.313], [6.067, 3.379, 9.035], [0.154, 5.842, 11.733], [5.622, 3.788, 10.506], [1.025, 2.388, 5.467], [9.637, 4.157, 6.216], [4.038, 8.484, 5.677], [7.383, 0.137, 8.092], [5.687, 0.768, 6.283], [4.741, 8.315, 10.334], [4.965, 4.881, 11.491], [9.878, 6.232, 10.324], [10.448, 8.305, 8.758], [4.456, 9.932, 10.07], [9.576, 5.502, 12.878], [1.365, 6.654, 7.405], [8.922, 6.267, 7.836], [8.354, 8.264, 10.037], [2.302, 7.621, 9.682], [2.509, 8.99, 5.783], [8.183, 1.211, 15.153], [2.26, 10.498, 5.258], [2.954, 10.262, 10.416], [4.19, 7.248, 8.053], [8.236, 1.189, 8.96], [9.948, 6.637, 5.49], [6.011, 10.142, 7.424], [7.526, 5.428, 5.796], [3.908, 7.161, 9.633], [5.747, 3.474, 6.197], [4.275, 7.067, 16.539], [4.978, 2.168, 6.737], [4.2, 0.253, 15.87], [0.99, 4.54, 11.233], [4.911, 2.234, 8.38], [9.001, 5.64, 6.344], [7.855, 9.761, 12.343], [5.216, 6.1, 6.158], [1.629, 1.094, 7.681], [0.853, 2.945, 11.45], [0.963, 3.523, 7.844], [5.788, 6.826, 13.532], [9.316, 7.182, 9.177], [6.225, 9.869, 12.549], [2.942, 3.331, 13.367], [8.785, 9.523, 11.006], [4.086, 5.813, 10.469], [6.173, 5.722, 12.256], [2.211, 2.484, 12.19], [6.573, 4.87, 8.25], [2.074, 9.091, 7.335], [6.008, 0.461, 13.728], [5.572, 10.456, 11.17], [10.101, 2.591, 12.362], [5.872, 8.383, 13.048], [6.878, 1.733, 14.252], [6.244, 4.941, 6.643], [4.938, 7.596, 6.685], [1.471, 7.997, 8.331], [6.199, 8.6, 6.957], [1.042, 6.544, 5.806], [1.518, 5.007, 5.523], [0.704, 3.779, 6.242], [9.671, 9.362, 19.69], [4.666, 2.458, 19.903], [6.149, 6.436, 22.16], [9.649, 3.914, 21.97], [6.117, 0.935, 19.558], [7.899, 5.321, 22.452], [7.895, 9.2, 23.906], [6.92, 6.344, 14.61], [6.149, 3.912, 21.968], [5.906, 9.448, 18.491], [2.648, 6.436, 22.162], [4.264, 6.548, 13.804], [4.398, 5.322, 22.452], [0.897, 0.074, 22.438], [7.902, 6.761, 23.972], [7.444, 2.476, 19.914], [9.648, 1.193, 22.152], [2.61, 9.333, 13.281], [0.908, 6.223, 16.504], [1.149, 2.73, 19.745], [4.384, 5.153, 20.391], [4.396, 9.201, 23.91], [4.399, 6.761, 23.975], [0.632, 5.208, 20.323], [6.146, 9.164, 21.956], [4.397, 3.947, 23.921], [9.649, 6.439, 22.15], [4.396, 1.506, 23.967], [9.649, 9.167, 21.954], [6.149, 7.911, 23.542], [4.236, 6.14, 18.226], [6.138, 6.53, 18.851], [2.648, 9.162, 21.956], [6.215, 4.095, 19.694], [9.59, 3.893, 19.769], [8.692, 4.129, 15.593], [4.406, 10.341, 20.383], [0.897, 5.322, 22.451], [9.649, 7.909, 23.537], [0.899, 3.948, 23.923], [0.898, 1.505, 23.969], [2.433, 5.126, 18.487], [2.648, 7.91, 23.543], [2.648, 1.188, 22.151], [8.398, 7.895, 19.068], [2.603, 9.389, 19.901], [9.648, 2.655, 23.55], [6.148, 2.654, 23.548], [6.362, 1.496, 17.672], [0.899, 1.27, 18.36], [7.897, 3.947, 23.924], [9.685, 5.26, 18.233], [2.647, 3.912, 21.967], [3.497, 7.857, 19.035], [4.69, 4.165, 18.12], [4.397, 0.072, 22.436], [0.894, 6.76, 23.972], [6.148, 1.189, 22.154], [7.909, 2.542, 16.84], [2.999, 3.666, 19.865], [7.898, 1.505, 23.971], [0.839, 6.323, 18.54], [7.747, 10.195, 20.293], [1.871, 2.377, 17.007], [7.963, 5.037, 20.358], [0.897, 9.2, 23.909], [2.471, 0.158, 14.708], [7.898, 0.075, 22.437], [7.214, 4.178, 17.819], [2.605, 0.065, 18.305], [6.607, 8.292, 19.824], [2.648, 2.654, 23.546], [1.163, 7.001, 12.256], [7.841, 6.139, 17.05], [9.535, 0.905, 13.338], [6.247, 2.819, 15.275], [3.39, 2.162, 14.382], [2.215, 9.048, 15.899], [7.563, 2.507, 13.027], [2.286, 7.082, 14.589], [9.909, 10.444, 18.126], [7.909, 4.577, 13.595], [1.691, 8.984, 11.505], [0.814, 8.125, 19.412], [0.56, 3.934, 15.898], [2.073, 4.427, 14.206], [9.651, 2.619, 17.954], [10.218, 9.655, 11.748], [0.872, 0.033, 20.326], [0.651, 0.908, 14.596], [3.977, 9.141, 17.102], [4.298, 2.38, 16.565]]}, "structure_after_r2SCAN": {"cell_angstrom": [10.5, 10.5, 29.0], "elements": "O O Si O Si O O O O O Si Si O O O O O O O Si O O Si O O O O O Si O O O O Si O Si O Si O O Si O O O Si O O O Si O Si Si Si Si Si O O O O O O O O O Si Si Si Si O Si O Si Hf O O O Hf Hf O O O O O O Hf Hf O O O O O O O O O O O O O O O Hf Hf O O Hf Hf O O Hf Hf O O O Hf O O Hf Hf Hf O Hf O O O O O Hf O O Hf Hf O Hf O O O O Hf Hf O O Hf Hf O La Tm O O O O La O Tm Tm O La O O O O O Tm La", "tags": "00010011011110000011101100110101000001010110010010111111110011111000000011221221212122212111122122222211211112222122112211212112221121111212111211111111111111111111", "positions_angstrom": [[3.497, 2.172, 6.123], [4.709, 10.22, 8.45], [0.591, 2.062, 8.485], [7.436, 2.564, 9.171], [2.102, 1.363, 6.133], [1.678, 7.81, 5.025], [0.726, 2.1, 10.063], [3.979, 3.943, 12.536], [9.574, 1.588, 8.141], [8.561, 0.472, 10.338], [6.062, 3.369, 9.028], [0.018, 5.81, 11.72], [5.567, 3.73, 10.494], [1.025, 2.388, 5.467], [9.637, 4.157, 6.216], [4.038, 8.484, 5.677], [7.383, 0.137, 8.092], [5.687, 0.768, 6.283], [4.684, 8.275, 10.327], [4.834, 4.77, 11.476], [9.777, 6.23, 10.313], [10.448, 8.305, 8.758], [4.378, 9.887, 10.036], [9.433, 5.473, 12.857], [1.365, 6.654, 7.405], [8.922, 6.267, 7.836], [8.281, 8.275, 9.957], [2.271, 7.555, 9.674], [2.509, 8.99, 5.783], [7.951, 0.977, 15.065], [2.26, 10.498, 5.258], [2.856, 10.192, 10.303], [4.19, 7.248, 8.053], [8.236, 1.189, 8.96], [9.948, 6.637, 5.49], [6.011, 10.142, 7.424], [7.526, 5.428, 5.796], [3.874, 7.109, 9.624], [5.747, 3.474, 6.197], [3.979, 6.863, 16.472], [4.978, 2.168, 6.737], [3.861, 0.095, 15.922], [0.873, 4.513, 11.236], [4.911, 2.234, 8.38], [9.001, 5.64, 6.344], [7.704, 9.686, 12.296], [5.216, 6.1, 6.158], [1.629, 1.094, 7.681], [0.664, 2.929, 11.456], [0.963, 3.523, 7.844], [5.636, 6.677, 13.522], [9.284, 7.199, 9.156], [6.07, 9.726, 12.52], [2.774, 3.216, 13.367], [8.671, 9.494, 10.982], [4.024, 5.748, 10.443], [6.046, 5.566, 12.275], [1.954, 2.38, 12.247], [6.573, 4.87, 8.25], [2.074, 9.091, 7.335], [5.765, 0.268, 13.718], [5.454, 10.401, 11.166], [9.84, 2.63, 12.293], [5.808, 8.214, 12.997], [6.63, 1.547, 14.209], [6.244, 4.941, 6.643], [4.938, 7.596, 6.685], [1.471, 7.997, 8.331], [6.199, 8.6, 6.957], [1.042, 6.544, 5.806], [1.518, 5.007, 5.523], [0.704, 3.779, 6.242], [9.142, 9.074, 19.573], [4.05, 2.197, 19.416], [5.644, 6.1, 22.065], [9.144, 3.578, 21.876], [5.563, 0.654, 19.436], [7.394, 4.985, 22.358], [7.389, 8.864, 23.811], [6.725, 6.157, 14.632], [5.644, 3.576, 21.874], [5.355, 9.182, 18.432], [2.143, 6.1, 22.067], [4.095, 6.445, 13.722], [3.893, 4.986, 22.357], [0.392, -0.262, 22.343], [7.396, 6.425, 23.878], [6.825, 2.113, 19.973], [9.142, 0.857, 22.057], [2.543, 9.339, 13.174], [0.796, 6.029, 16.468], [0.563, 2.346, 19.73], [3.885, 4.747, 20.224], [3.891, 8.865, 23.815], [3.893, 6.425, 23.88], [0.415, 4.843, 20.188], [5.64, 8.828, 21.862], [3.891, 3.611, 23.826], [9.143, 6.103, 22.056], [3.891, 1.17, 23.872], [9.144, 8.831, 21.86], [5.644, 7.575, 23.448], [3.87, 5.798, 18.073], [5.621, 6.339, 18.933], [2.143, 8.826, 21.861], [5.815, 3.803, 19.624], [9.131, 3.688, 19.523], [8.435, 3.886, 15.563], [3.865, 10.007, 20.298], [0.392, 4.986, 22.356], [9.144, 7.573, 23.442], [0.394, 3.612, 23.828], [0.392, 1.169, 23.874], [2.164, 4.565, 18.207], [2.143, 7.574, 23.448], [2.142, 0.852, 22.056], [7.87, 7.645, 18.918], [2.037, 8.984, 19.808], [9.143, 2.319, 23.455], [5.643, 2.318, 23.454], [6.074, 1.234, 17.607], [0.458, 0.931, 18.288], [7.392, 3.611, 23.83], [9.459, 5.135, 18.128], [2.141, 3.576, 21.872], [2.683, 7.337, 18.845], [4.959, 4.182, 17.672], [3.891, -0.264, 22.342], [0.388, 6.424, 23.878], [5.642, 0.853, 22.059], [7.634, 2.226, 16.755], [2.34, 3.329, 19.816], [7.392, 1.169, 23.876], [0.693, 6.083, 18.463], [7.246, 9.909, 20.206], [1.569, 2.05, 17.038], [7.512, 4.779, 20.3], [0.392, 8.864, 23.814], [2.243, 0.07, 14.641], [7.393, -0.261, 22.342], [7.333, 3.763, 18.096], [2.09, -0.364, 18.232], [6.121, 8.068, 19.781], [2.143, 2.318, 23.452], [1.026, 6.97, 12.226], [7.352, 5.817, 17.086], [9.312, 0.859, 13.238], [6.012, 2.592, 15.28], [3.245, 2.04, 14.361], [1.866, 8.894, 15.71], [7.327, 2.34, 13.002], [2.058, 6.899, 14.512], [9.413, 10.166, 18.015], [7.792, 4.421, 13.533], [1.578, 8.948, 11.445], [0.23, 7.804, 19.377], [0.337, 3.718, 15.931], [1.91, 4.29, 14.235], [9.399, 2.339, 17.792], [10.086, 9.607, 11.751], [0.383, -0.303, 20.232], [0.437, 0.902, 14.502], [3.534, 8.909, 17.042], [4.004, 2.246, 16.61]]}, "notes_on_the_results": {"known_limit": "Where our DFT code holds a lanthanide's 4f shell in the core, it uses pslibrary's PAW files with an added f projector. That projector was set by agreement with VASP, so a repeat in VASP isn't wholly independent. "}, "run_times": ["melt and quench of 2 cells with the learned potential PET-MAD, 64 runs (164 atoms): 2,121 to 5,505 s each on 4 vCPUs (AMD EPYC, Intel Xeon).", "r²SCAN relaxation in our DFT code, 128 runs (164 atoms): 119 to 1,366 s each on 16 vCPUs (AMD EPYC, Intel Xeon).", "HSE06 single point in our DFT code, 4 runs (164 atoms): 464 to 1,400 s each on 16 vCPUs (AMD EPYC, Intel Xeon)."]}